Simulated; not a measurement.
{"formula": "NbP4O12", "space_group": "C2/c", "property": "lattice thermal conductivity", "of": {"temperature_K": 600}, "method": {"name": "the phonons' Boltzmann equation with three-phonon, four-phonon and isotope scattering but none by spins, and wave-like tunnelling between branches, on forces from r²SCAN", "program": "The DFT code, and phono3py 4.13, with our own scripts for the force constants, the four-phonon rates and the isotopes' scattering", "known_error": "In our test of r²SCAN near 300 K on 7 crystals with such strongly damped phonons, it was typically a factor of 1.4 from the measured value, and mostly too low. None of those was a metal or a magnet, or held hydrogen. Our first tests had four-phonon rates from the quartic constants alone. With this record's method, on r²SCAN's or r²SCAN+rVV10's forces from the DFT code, 68 crystals' conductivities near 300 K lay a median of 12% above their measured values, and missed them by a factor of 1.3 on average. Most of those have no molecular ion."}, "notes": ["The crystal is taken as perfectly ordered, and any mixing of its elements on one kind of site, as in a solid solution, would usually lower the conductivity, and greatly if their masses differ widely.", "The conductivity is a mean over directions, for the perfect lattice as it is at 0 K, whether or not that survives to this temperature.", "The force constants were fitted to the forces in 68 randomly displaced supercells, with Born charges found by perturbation theory with PBEsol+U, on the crystal as relaxed in that, with a U of 3.5 eV on Nb.", "The forces are those of the antiferromagnetic state that was calculated, at 0 K. Heat that the spins carry is left out, and so is their scattering of phonons. That scattering would lower the lattice's part, above all where the spins are disordered. In our test at 300 K, MnF₂, MnO and MnTe, and NiO and Fe₂O₃ with a U, came out at 0.7 to 1.4 times their measured conductivities, but Cr₂O₃ at 3.4 times.", "The strongest bonds set the cubic forces' share, which says little of a loosely held atom.", "The carriers' medians are weighted by the heat that each mode carries, and that of the free path needn't be the product of the other two. These medians follow whichever modes still carry the heat, so more scattering can raise them.", "Branches are counted from the lowest at each wavevector.", "The phonons' mesh has 150 wavevectors, and a listed mode's share of the heat is that of all its equivalent wavevectors together. The modes nearest Γ also stand for the longer waves that the mesh misses, so their shares, and those of the lowest frequencies, depend on the mesh. The four-phonon rates are sampled at random, so the lifetime and share of a mode that is scattered mostly that way can be far off.", "Tunnelling between branches is in the conductivity, and is left out of the shares of the heat and of the medians.", "An element's sites are numbered in the order in which the structure lists them.", "The heat capacity and the diffusivity too are the vibrations' alone.", "Wavevectors q are in the reciprocal axes of the conventional cell.", "The remaining notes are on the crystal's structure and ground state.", "r²SCAN can choose the wrong magnetic order, or give one to a crystal that really has none."], "caution": "Some of these results are doubtful; see the notes after them.", "values": {"conductivity_W_per_m_K": 1.7, "conductivity_by_axis_W_per_m_K": {"a": 2.0, "b": 1.4, "c": 1.3}, "principal_conductivities_W_per_m_K": [1.3, 1.4, 2.4], "isotopically_pure_conductivity_W_per_m_K": 1.7, "conductivity_in_100_nm_grains_W_per_m_K": 1.5, "conductivity_by_axis_within_one_100_nm_grain_W_per_m_K": {"a": 1.8, "b": 1.3, "c": 1.2}, "frequency_below_which_heat_is_carried_in_100_nm_grains_cm-1": {"50%": 62, "90%": 962}, "percent_of_heat_by_the_lowest_three_branches_in_100_nm_grains": 53, "lattice_thermal_diffusivity_mm2_per_s": 0.63, "isochoric_heat_capacity_MJ_per_m3_K": 2.64, "heat_carriers": {"median_free_path_nm": 8.0, "median_speed_km_per_s": 3.1, "median_lifetime_ps": 2.1, "percent_of_heat_capacity_that_carries_half_the_heat": 0.57}, "frequency_below_which_heat_is_carried_cm-1": {"50%": 56, "90%": 950}, "percent_of_heat_by_frequency_cm-1": {"0 to 200": 77, "200 to 400": 8, "400 to 600": 4, "600 to 800": 1, "800 to 1000": 3, "1000 to 1200": 5, "over 1200": 3}, "percent_of_heat_by_branch": {"1": 16, "2": 32, "3": 12, "4": 1, "5": 3, "6": 2, "7 to 102": 34}, "modes_that_carry_the_most_heat": [{"branch": 2, "at": "q = (0, 0, 1/5)", "equivalent_wavevectors": 2, "frequency_cm-1": 28, "speed_km_per_s": 6.1, "lifetime_ps": 18, "percent_of_heat": 12.7}, {"branch": 2, "at": "q = (0, 1/5, 1/5)", "equivalent_wavevectors": 4, "frequency_cm-1": 37, "speed_km_per_s": 4.1, "lifetime_ps": 6.0, "percent_of_heat": 3.6}, {"branch": 3, "at": "q = (0, 0, 1/5)", "equivalent_wavevectors": 2, "frequency_cm-1": 30, "speed_km_per_s": 3.9, "lifetime_ps": 8.7, "percent_of_heat": 2.6}, {"branch": 1, "at": "q = (0, 0, 1/5)", "equivalent_wavevectors": 2, "frequency_cm-1": 25, "speed_km_per_s": 3.5, "lifetime_ps": 11, "percent_of_heat": 2.5}, {"branch": 3, "at": "q = (1/3, 1/5, −1/5)", "equivalent_wavevectors": 4, "frequency_cm-1": 62, "speed_km_per_s": 5.5, "lifetime_ps": 2.0, "percent_of_heat": 2.3}, {"branch": 2, "at": "q = (0, 1/5, 0)", "equivalent_wavevectors": 2, "frequency_cm-1": 32, "speed_km_per_s": 3.7, "lifetime_ps": 8.3, "percent_of_heat": 2.3}, {"branch": 3, "at": "q = (1/3, 0, −1/5)", "equivalent_wavevectors": 2, "frequency_cm-1": 56, "speed_km_per_s": 6.0, "lifetime_ps": 2.5, "percent_of_heat": 2.3}, {"branch": 2, "at": "q = (1/3, 0, −1/5)", "equivalent_wavevectors": 2, "frequency_cm-1": 28, "speed_km_per_s": 3.1, "lifetime_ps": 8.3, "percent_of_heat": 2.0}], "heat_capacity_weighted_anharmonic_linewidth_percent_of_frequency": 4.4, "cubic_forces_at_classical_thermal_displacements_percent_of_harmonic": 19, "four_phonon_percent_of_heat_carrying_phonons_scattering": 16, "tunnelling_percent_of_conductivity": 38}, "structure": {"cell": {"a": 12.142, "b": 8.369, "c": 10.355, "beta": 121.42}, "sites": [["Nb", "4e", 0, 0.0547, 0.25], ["P", "8f", -0.0004, 0.2638, 0.9729], ["P", "8f", 0.2009, 0.4844, 0.1871], ["O", "8f", 0.0249, 0.2327, 0.4017], ["O", "8f", 0.0281, 0.1245, 0.9058], ["O", "8f", 0.1177, 0.3847, 0.0329], ["O", "8f", 0.1133, 0.3615, 0.6603], ["O", "8f", 0.1856, 0.0431, 0.3251], ["O", "8f", 0.2293, 0.4024, 0.3247]], "relaxed_in": "r²SCAN", "starting_structure": "a calculated one from the Alexandria database"}, "ground_state": {"method": "r²SCAN", "program": "dft", "energy_above_hull_meV_per_atom": 16, "magnetic_order": "antiferromagnetic", "kind_of_order_is_decided_in_this_method": false}, "notes_on_the_results": {"notes": ["Those differ slightly, which adds to the error of any difference between the runs, and can by itself fail a check.", "The isotopes' scattering is by Tamura's formula, with each atom's density of modes from our own sum over 9,803 wavevectors, in place of phono3py's widths.", "The four-phonon rates are our own sum of the golden rule. Beside the quartic constants, their amplitude has the cubic ones in second order, which cancel much of the quartic term where stiff bonds swing.", "Resonances, which the three-phonon rates already count, are subtracted from the four-phonon ones, and a rate that then falls below zero is set to zero.", "The direction of the lowest principal value lies 3° from c.", "The conductivity along a may not be converged, since the mesh of phonons has no more wavevectors along a than the coarser one that checks it.", "The conductivity would be 15% higher without four-phonon scattering, and unchanged in the relaxation-time approximation.", "Our own correction for the longest sound waves, which phono3py's mesh samples poorly, gives 11% of the conductivity.", "The grains' walls are taken to scatter every phonon. The conductivity in grains includes 0.63 W/(m K) of tunnelling, which was calculated again with the walls' scattering added to the modes' widths. The values by axis within one grain include tunnelling.", "Tunnelling isn't calculated again for the mean values without four-phonon scattering and with one isotope of each element, but is held at 0.63 W/(m K).", "By the fitted force constants, the lowest optical mode at Γ is 59 cm⁻¹, with 77% of its kinetic energy on O (26% on O6 and 16% on O5) and 17% on P (16% on P2); and the lowest mode of the waves that double the cell, at q = (1/2, 1/2, 0), is 43 cm⁻¹, with 57% of its kinetic energy on O (17% on O6 and 13% on O2), 22% on Nb and 21% on P (12% on P1). A mode can be low because its atoms are heavy, so these shares needn't show which atom is held most loosely.", "At 600 K its phonons are strongly damped. Heat then also shifts their frequencies, which is left out, and can change the value by a third or more.", "A separate calculation of its harmonic spectrum, by frozen waves, found no imaginary mode at its own wavevectors.", "The remaining notes are on the crystal's structure and ground state.", "Learned potentials relaxed some other structures of this formula and put them higher, and DFT didn't calculate them, so one may still be lower.", "The magnetic order is undecided, since the lowest states are too close to rank with confidence.", "The gap depends on the order: in r²SCAN and on the same k-points, another state, with a net moment of 1.0 μB per formula unit, has a gap that is 0.20 eV narrower.", "Without a U, the gap in r²SCAN of a compound with moments on an open d shell can be several times too narrow."]}, "run_times": {"this_property": ["Drawing of randomly displaced supercells: 8 s on 4 vCPUs (Intel Xeon).", "r²SCAN single point, 73 runs (spin-polarised): from 21 s (102 atoms, 4 k-points) to 8.1 min (170 atoms, 12 k-points) on 16 vCPUs, summing to 2.3 h.", "r²SCAN single point (136 atoms, 2×2×2 k-mesh, spin-polarised): 19 min on 16 vCPUs (Intel Xeon).", "PBEsol+U single point, 2 runs (34 atoms, 18 k-points, spin-polarised): 39 to 41 s each on 4 vCPUs (Intel Xeon).", "PBEsol+U single point (34 atoms, 100 k-points, spin-polarised): 39 s on 16 vCPUs (Intel Xeon).", "PBEsol+U search for the lowest filling of the orbitals (34 atoms, 9 k-points, spin-polarised, light settings): 3.1 min on 4 vCPUs (Intel Xeon).", "PBEsol+U relaxation (34 atoms, 18 k-points, spin-polarised, 10 steps): 48 s on 16 vCPUs (Intel Xeon).", "PBEsol+U single point with band energies, 2 runs (34 atoms, 100 k-points, spin-polarised): 59 s (bands at 66 k-points) and 2.1 min (bands at 39 k-points) on 16 vCPUs.", "PBEsol+U DFPT permittivity and Born charges with their ground state (34 atoms, 45 k-points, further k-points of its own for the field's response, spin-polarised): 74 s on 16 vCPUs (Intel Xeon).", "phono3py and our own script, phonon Boltzmann transport with three-phonon scattering and randomly sampled four-phonon processes, after a fit of force constants to given forces (34 atoms, 150 three-phonon q-points): 19 min on 16 vCPUs (AMD EPYC).", "Together these used 49 vCPU-hours."]}}